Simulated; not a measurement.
{"material": "Cmcm Pd₃Te₂(110) on Pm-3m CoAl(111)", "family": "joints between two conductors", "design": {"substrate": "CoAl", "film": "Pd3Te2", "fit": 1}, "method": "One abrupt interface between two stoichiometric slabs in vacuum, at 0 K, with the film strained to the substrate. Indices are on the axes of each space group's standard setting. Each crystal was relaxed beforehand in r²SCAN+rVV10 in VASP. The learned potential PET-MAD ranked its faces and endings, and with D3 chose the arrangement, and but for magnetic metals and some other magnets set the film's thinning and inner displacements and each slab's far face, which DFT holds as they are. r²SCAN+rVV10 in our DFT code (PAW, 480 eV, dipole correction) relaxed up to 6 Å on each side of the interface, and the same atoms of each slab alone, for up to three pairs of endings. The values are those of the pair with the highest work of separation less the cost of its two cuts, which is the potential's less what the bare slabs gain in DFT.", "check_against_measurements": {"summary": "The works were compared with published values for 30 pairs. The 6 pairs of solid elements, whose values rest on estimated surface energies, were 0.27 J/m² off (root mean square), but the 24 of a metal on a carbide, nitride or boride, mostly measured as liquid drops and then raised by 28% (the median by which the solid metals' calculated surface energies exceed their liquids' measured surface tensions), were 1.3 J/m² too high on average, and their differences hardly beat predicting none (1.15 against 1.26 J/m²). The work functions of 41 faces, nearly all of elements, were 0.31 eV off, and 0.11 eV too low on average. Works between other compounds, and the distance, are unchecked. About a fifth of the library was added after this comparison: most of its magnets, ordered alloys and semimetals, every crystal of over 24 atoms, and those with Pr, Nd or a noble gas.", "properties": {"work of separation": {"bar": "missed, with an error in a change of 1.18 J/m², against a bar of 0.45 and 1.44 for predicting no change", "least_change_taken_as_resolved": "1.45 J/m²"}, "contact potential": {"bar": "missed, with an error in a change of 0.41 eV, against a bar of 0.30 and 0.82 for predicting no change", "least_change_taken_as_resolved": "0.45 eV"}}}, "warnings": ["Nothing tests how far the two crystals would react in time, or whether this interface could be grown. Other faces, endings or oxygen contents can give very different values."], "caution": "Some of these results are doubtful; see the notes after them.", "substrate": {"formula": "CoAl", "space_group": "Pm-3m", "lattice_lengths_A": [2.817, 2.817, 2.817], "face": "(111)", "cells_in_the_ending": 1, "outer_planes_before_relaxing": "Co, Al at 0.8 Å, Co at 1.6 Å, Al at 2.4 Å", "on_the_relaxed_bare_face": "each element's outermost atom lies at a depth of 0.0 Å for Co and 0.6 Å for Al", "bare_work_function_eV": 4.49}, "film": {"formula": "Pd3Te2", "space_group": "Cmcm", "lattice_lengths_A": [3.875, 12.691, 7.969], "face": "(110)", "cells_in_the_ending": 1, "outer_planes_before_relaxing": "Pd₂Te, Pd₂ at 0.9 Å, Pd₂Te at 1.6 Å, Te₂ at 2.7 Å", "on_the_relaxed_bare_face": "each element's outermost atom lies at a depth of 0.0 Å for Te and 1.1 Å for Pd", "note": "The lattice lengths are the unstrained crystal's, and the bare levels the strained film's.", "bare_work_function_eV": 4.98}, "fit": "1 cell of Pd₃Te₂(110) on 4 of CoAl(111), with [1-10] along [1-21], in 55.0 Å² and 104 atoms; the film is strained by +4.0% and +0.0% in the plane and −2.3% along its normal", "values": {"work_of_separation_J_per_m2": 3.34, "shortest_distance_across_A": 2.39, "contact_potential_eV": 0.48}, "standard_errors": {"work_of_separation_J_per_m2": 0.03, "contact_potential_eV": 0.14, "shortest_distance_across_A": 0.03}, "definitions": {"work_of_separation_J_per_m2": "The energy to part the interface into two relaxed slabs, with the film still strained.", "shortest_distance_across_A": "The shortest distance between an atom of the substrate and one of the film.", "contact_potential_eV": "The film's work function less the substrate's, on the bare faces that join.", "standard_errors": "Rough allowances for tied endings, a field in a slab, charge in r²SCAN's bands or a semimetal's gap on the k-mesh. They aren't statistical, and leave out the method's own error."}, "search": ["the learned potential PET-MAD, with D3's dispersion, relaxed 96 placings of 6 pairs of endings, and has a work of separation of 3.52 J/m² for this one", "CoAl ends, before relaxing and in one cell of its face, in Co, Al at 0.8 Å, Co at 1.6 Å, Al at 2.4 Å", "Pd₃Te₂ ends, before relaxing and in one cell of its face, in Pd₂Te, Pd₂ at 0.9 Å, Pd₂Te at 1.6 Å, Te₂ at 2.7 Å"], "other_endings": ["in the same DFT with CoAl ending in Al, Co at 0.8 Å, Al at 1.6 Å, Co at 2.4 Å, which ranks 0.04 J/m² behind: contact potential +0.21 eV and work of separation 3.28 J/m², with a bare work function of 4.77 eV for CoAl and Pd–Al nearest across (its joined cell's furthest atom, of Pd, moved 1.58 Å; less sure, for a rearranged joined cell)", "in the same DFT with Pd₃Te₂ ending in Te, Pd₂Te at 1.2 Å, Pd₂ at 1.9 Å, Pd₂Te at 2.6 Å (the cut goes through a plane of Te₂, and leaves it partly filled, with Te), which ranks 0.38 J/m² behind: contact potential +0.40 eV and work of separation 2.92 J/m², with a bare work function of 4.89 eV for Pd₃Te₂ and Te–Co nearest across (its joined cell's furthest atom, of Pd, moved 2.10 Å; less sure, for a rearranged joined cell)", "another pair of endings ties with the first, in this ranking or in the potential's alone, so its values could have come first"], "bonding": "shortest distance across 2.39 Å (Te–Co, the film's atom first); contacts within 1.17 times their covalent radii and 0.7 Å of both atoms' shortest: Te–Co 9.1 per nm² at 2.39–2.64 Å, Pd–Co 27.3 per nm² at 2.45–3.03 Å, Pd–Al 14.6 per nm² at 2.49–3.02 Å, Te–Al 3.6 per nm² at 2.86 Å", "structure": {"cell_A": [[0.0, 6.899, 0.0], [-7.966, 0.0, 0.0], [0.0, 0.0, 40.32]], "symbols": "Al Co Al Co Al Co Al Co Al Co Al Co Al Co Al Co Al Co Al Co Al Co Al Co Al Co Al Co Al Co Al Co Al Co Al Co Al Co Al Co Al Co Al Co Al Co Al Co Al Co Al Co Al Co Al Co Al Co Al Co Al Co Al Co Te Te Te Pd Pd Pd Pd Pd Pd Te Te Te Te Pd Pd Pd Pd Pd Pd Te Te Te Te Pd Pd Pd Pd Pd Pd Te Te Te Te Pd Pd Pd Pd Pd Pd Te", "substrate_atoms": 64, "positions_from_the_learned_potential_A": [[-3.98, 6.9, 6.99], [-3.98, 2.3, 7.83], [-1.99, 1.15, 8.49], [-3.98, 0.0, 9.42], [-3.98, 2.3, 10.19], [-1.99, 1.15, 11.01], [-3.98, 6.9, 11.82], [-3.98, 2.3, 12.62], [-1.99, 1.15, 13.43], [-3.98, 6.9, 14.24], [-3.99, 2.29, 15.05], [-1.99, 1.13, 15.85], [-3.99, 6.9, 16.7], [-3.98, 2.3, 17.45], [-1.99, 1.14, 18.32], [-3.91, 6.85, 19.11], [-5.98, 3.45, 6.99], [-5.97, 5.75, 7.83], [-3.98, 4.6, 8.49], [-5.97, 3.45, 9.42], [-5.97, 5.75, 10.19], [-3.98, 4.6, 11.01], [-5.98, 3.45, 11.82], [-5.97, 5.75, 12.62], [-3.98, 4.6, 13.43], [-5.97, 3.46, 14.23], [-5.97, 5.76, 15.07], [-3.97, 4.61, 15.83], [-5.97, 3.46, 16.63], [-5.97, 5.76, 17.49], [-4.0, 4.58, 18.28], [-5.97, 3.56, 18.96], [-0.0, 6.9, 6.99], [-0.0, 2.3, 7.83], [-5.98, 1.15, 8.49], [-7.97, 0.0, 9.42], [-0.0, 2.3, 10.19], [-5.97, 1.15, 11.01], [-0.0, 6.9, 11.82], [-7.97, 2.3, 12.62], [-5.97, 1.15, 13.43], [-7.97, 6.9, 14.24], [-7.96, 2.29, 15.05], [-5.97, 1.15, 15.87], [-7.96, 0.0, 16.71], [-7.96, 2.3, 17.45], [-5.97, 1.17, 18.38], [-0.07, 6.85, 19.11], [-1.99, 3.45, 6.99], [-1.99, 5.75, 7.83], [-0.0, 4.6, 8.49], [-1.99, 3.45, 9.42], [-1.99, 5.75, 10.19], [-7.97, 4.6, 11.01], [-1.99, 3.45, 11.82], [-1.99, 5.75, 12.62], [-7.97, 4.6, 13.43], [-1.99, 3.45, 14.23], [-1.99, 5.75, 15.05], [-0.01, 4.61, 15.83], [-1.99, 3.44, 16.62], [-1.99, 5.73, 17.49], [-7.94, 4.58, 18.29], [-1.98, 3.38, 18.93], [-0.05, 4.71, 33.33], [-3.89, 4.72, 33.33], [-5.94, 1.3, 32.81], [-3.53, 2.38, 32.04], [-0.39, 2.37, 32.04], [-5.95, 3.91, 31.86], [-1.96, 4.81, 31.5], [-4.51, 6.45, 31.28], [-7.38, 6.45, 31.28], [-1.96, 0.58, 30.9], [-7.9, 3.95, 29.79], [-3.99, 3.94, 29.79], [-5.95, 0.25, 28.99], [-3.41, 1.36, 28.68], [-0.53, 1.35, 28.67], [-5.96, 2.89, 28.17], [-1.96, 3.8, 27.9], [-4.47, 5.33, 27.42], [-7.38, 5.36, 27.43], [-1.97, 6.41, 27.2], [-7.94, 2.76, 26.23], [-3.96, 2.76, 26.22], [-5.93, 6.0, 25.24], [-3.44, 0.17, 25.01], [-0.53, 0.14, 25.01], [-5.96, 1.71, 24.56], [-1.97, 2.58, 24.24], [-4.52, 4.16, 23.89], [-7.35, 4.16, 23.86], [-1.96, 5.21, 23.68], [-7.88, 1.8, 22.58], [-4.03, 1.81, 22.58], [-5.96, 4.79, 21.12], [-3.83, 6.11, 22.01], [-0.14, 6.1, 21.98], [-5.96, 0.52, 20.78], [-1.98, 1.09, 20.91], [-4.09, 2.44, 20.04], [-7.84, 2.44, 20.04], [-2.0, 5.44, 20.14]], "relaxed_positions_A": [[-3.98, 6.9, 6.99], [-3.98, 2.3, 7.83], [-1.99, 1.15, 8.49], [-3.98, 0.0, 9.42], [-3.98, 2.3, 10.19], [-1.99, 1.15, 11.01], [-3.98, 6.9, 11.82], [-3.98, 2.3, 12.62], [-1.99, 1.15, 13.43], [-3.98, 6.9, 14.25], [-3.98, 2.29, 15.06], [-1.99, 1.14, 15.87], [-3.99, 6.91, 16.73], [-3.99, 2.31, 17.47], [-1.99, 1.15, 18.35], [-3.91, 6.86, 19.14], [-5.98, 3.45, 6.99], [-5.97, 5.75, 7.83], [-3.98, 4.6, 8.49], [-5.97, 3.45, 9.42], [-5.97, 5.75, 10.19], [-3.98, 4.6, 11.01], [-5.98, 3.45, 11.82], [-5.97, 5.75, 12.62], [-3.98, 4.6, 13.43], [-5.97, 3.46, 14.24], [-5.97, 5.76, 15.08], [-3.97, 4.61, 15.86], [-5.97, 3.46, 16.66], [-5.97, 5.78, 17.51], [-4.01, 4.58, 18.32], [-5.97, 3.55, 18.98], [-0.0, 6.9, 6.99], [0.0, 2.3, 7.83], [-5.98, 1.15, 8.49], [-7.97, 0.0, 9.42], [-0.0, 2.3, 10.19], [-5.97, 1.15, 11.01], [-0.0, 6.9, 11.82], [-7.97, 2.3, 12.62], [-5.97, 1.15, 13.43], [-7.97, 6.9, 14.25], [-7.96, 2.29, 15.07], [-5.97, 1.15, 15.88], [-7.96, 0.01, 16.73], [-7.96, 2.31, 17.47], [-5.97, 1.18, 18.41], [-0.07, 6.87, 19.14], [-1.99, 3.45, 6.99], [-1.99, 5.75, 7.83], [-0.0, 4.6, 8.49], [-1.99, 3.45, 9.42], [-1.99, 5.75, 10.19], [-7.97, 4.6, 11.01], [-1.99, 3.45, 11.82], [-1.99, 5.75, 12.62], [-7.97, 4.6, 13.43], [-1.99, 3.45, 14.24], [-1.99, 5.75, 15.07], [-0.01, 4.61, 15.86], [-1.99, 3.44, 16.66], [-1.99, 5.74, 17.51], [-7.93, 4.58, 18.32], [-1.99, 3.39, 18.98], [-0.06, 4.71, 33.37], [-3.9, 4.72, 33.37], [-5.96, 1.3, 32.84], [-3.54, 2.37, 32.08], [-0.41, 2.37, 32.08], [-5.96, 3.91, 31.9], [-1.98, 4.81, 31.54], [-4.52, 6.45, 31.31], [-7.4, 6.44, 31.32], [-1.98, 0.58, 30.93], [-7.92, 3.95, 29.82], [-4.0, 3.94, 29.83], [-5.96, 0.25, 29.03], [-3.43, 1.35, 28.72], [-0.54, 1.35, 28.71], [-5.97, 2.88, 28.21], [-1.97, 3.8, 27.94], [-4.49, 5.33, 27.46], [-7.4, 5.36, 27.46], [-1.99, 6.4, 27.23], [-7.96, 2.75, 26.26], [-3.97, 2.75, 26.26], [-5.95, 6.0, 25.28], [-3.45, 0.17, 25.05], [-0.54, 0.14, 25.05], [-5.96, 1.73, 24.62], [-1.98, 2.57, 24.3], [-4.52, 4.16, 23.88], [-7.38, 4.16, 23.86], [-1.98, 5.19, 23.71], [-7.89, 1.77, 22.64], [-4.04, 1.78, 22.64], [-5.97, 4.76, 21.17], [-3.81, 6.11, 22.02], [-0.16, 6.1, 22.0], [-5.97, 0.46, 20.8], [-1.99, 1.1, 20.97], [-4.1, 2.42, 20.09], [-7.84, 2.42, 20.1], [-1.99, 5.48, 20.14]], "largest_force_eV_per_A": 0.017}, "notes_on_the_results": {"warnings": ["The joined cell has rearranged, moving an atom of Te in Pd₃Te₂ by 1.4 Å, and another search could end elsewhere."]}, "run_times": ["structure search with the learned potential PET-MAD and D3 (104 atoms): 242 s on 16 vCPUs (Intel Xeon).", "r²SCAN+rVV10 relaxation of a slab in our DFT code, 7 runs (40 to 104 atoms): 51 to 277 s each on 16 vCPUs (AMD EPYC, Intel Xeon).", "r²SCAN+rVV10 single point of a slab in our DFT code, 7 runs (40 to 104 atoms): 46 to 490 s each on 16 vCPUs (AMD EPYC, Intel Xeon)."]}